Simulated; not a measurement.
{"formula": "NaBa4Sb3O12", "space_group": "Im-3m", "property": "point defect", "of": {"defect": "Mn on Sb's site"}, "method": {"name": "HSE06 supercell at one k-point, with the atoms held where r²SCAN left them after a search in PBEsol, and corrected for its size", "program": "VASP 6.6.1, with our DFT code for the band gap and the permittivities, and pydefect 0.10.1 for the correction", "known_error": "Twelve levels of V to Ni in five semiconductors, none an oxide or halide, lay 0.2 eV too near the valence band on average and up to 0.75."}, "notes": ["Where Mn has a partly filled d or f shell, its levels are less sure, since its structures and spins come from semilocal functionals, and a hybrid too can misplace such a shell.", "Only the nearest neighbours are listed, so longer bonds may be left out.", "The remaining notes are on the crystal's structure and ground state.", "The gap in r²SCAN is typically 20 to 30% too narrow, by our tests."], "caution": "Some of these results are doubtful; see the notes after them.", "values": {"host_band_gap_eV": 3.58, "stable_charges": [1, 0, -1, -2], "transition_levels": [{"charges": "+1/0", "above_valence_band_eV": 0.48, "below_conduction_band_eV": 3.1}, {"charges": "0/-1", "above_valence_band_eV": 1.21, "below_conduction_band_eV": 2.37}, {"charges": "-1/-2", "above_valence_band_eV": 1.76, "below_conduction_band_eV": 1.82}]}, "structure": {"cell": {"a": 8.3}, "sites": [["Na", "2a", 0, 0, 0], ["Ba", "8c", 0.25, 0.25, 0.25], ["Sb", "6b", 0, 0.5, 0.5], ["O", "12d", 0.25, 0, 0.5], ["O", "12e", 0.2724, 0, 0]], "relaxed_in": "r²SCAN", "starting_structure": "a measured one from the Crystallography Open Database"}, "ground_state": {"method": "r²SCAN", "program": "our DFT code", "energy_above_hull_meV_per_atom": 0, "magnetic_order": "none"}, "notes_on_the_results": {"notes": ["Charges from +2 to −2 were calculated, in a supercell of 80 atoms whose images lie 11.7 Å apart. There, at one mean-value k-point, away from Γ, VASP relaxed 28 defect structures with PBEsol, and then, with r²SCAN, the best at each charge that the defect held. A relaxation stops, often at its first step in the second functional, once it is predicted to gain under 4 meV more in the first or 8 meV in the second, and that gain is counted. One that runs out of steps may have up to 50 meV left. The size correction (after Kumagai and Oba) uses a static permittivity of 23.", "VASP then ran HSE06 on five of the defect's structures and on the perfect cell, with the atoms held. Those are the states that were stable in r²SCAN or might become so, with any other spin that lay lowest in PBEsol but that neither of the two could hold, and the hybrid hasn't tested any other charge. The valence-band top is the perfect cell's highest level, moved by r²SCAN's step from its k-point to the true top, and the gap of 3.6 eV is HSE06's by our DFT code. These values leave out spin–orbit coupling, which hardly changes the ground state's gap.", "As the Fermi level rises through the gap, the defect's charge goes from +1 to 0, then −1, then −2. (+1/0) lies 0.48 eV above the valence-band top and 3.10 eV below the conduction-band bottom. (0/−1) lies 1.21 eV above the valence-band top and 2.37 eV below the conduction-band bottom. (−1/−2) lies 1.76 eV above the valence-band top and 1.82 eV below the conduction-band bottom.", "Counting from the valence-band top, the study from r²SCAN's energies, in the same gap, has (+2/+1) at 0.33 eV; (+1/0) at 1.04 eV; (0/−1) at 1.67 eV; (−1/−2) at 2.46 eV.", "At a charge of +1, with one unpaired electron and 64% of the atoms' spin on one Mn, it has 4 O at 1.67 to 1.77 Å, where Sb had 6 O at 1.89 to 2.08 Å (of which 2 O are now 2.33 to 2.36 Å away), and lies 0.3 Å off the site. At a charge of 0, with two unpaired electrons and 84% of the atoms' spin on one Mn, it has 5 O at 1.73 to 2.24 Å, where Sb had 6 O at 1.89 to 2.08 Å (of which 1 O is now 2.37 Å away). At a charge of −1, with three unpaired electrons and 91% of the atoms' spin on one Mn, it has 6 O at 1.83 to 2.05 Å, where Sb had 6 O at 1.89 to 2.08 Å. At a charge of −2, with four unpaired electrons and 96% of the atoms' spin on one Mn, it has 6 O at 1.85 to 2.17 Å, where Sb had 6 O at 1.89 to 2.08 Å.", "HSE06 often makes so wide a gap too narrow, by a few tenths of an eV or, in the widest, by over 2 eV, so levels may lie further from one edge or both than is given, and one just inside the true gap may be missed."]}, "run_times": {"this_property": ["Our DFT code, r²SCAN single point (20 atoms, 32 k-points): 13 s on 4 vCPUs (Intel Xeon).", "Our DFT code, HSE06 single point (20 atoms, 32 k-points): 36 s on 16 vCPUs (Intel Xeon).", "Our DFT code, r²SCAN single point with band energies (20 atoms, 4×4×4 k-mesh, bands at 4 k-points): 13 s on 4 vCPUs (Intel Xeon).", "Our DFT code, r²SCAN DFPT Γ-point phonons, permittivity and Born charges with their ground state (20 atoms, 4×4×4 k-mesh, further k-points of its own for the field's response): 60 s on 16 vCPUs (Intel Xeon).", "pydefect, finite-size charge corrections, 30 runs: 1 to 5 s each on 4 vCPUs, summing to 75 s.", "Its runs, timed or not, include those on the perfect crystal, and the semilocal search for the defect's structures."]}}